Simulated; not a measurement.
{"formula": "Ti3Sn", "space_group": "Pm-3n", "property": "magnetic ground state among collinear orders", "method": {"name": "r²SCAN", "program": "dft", "known_error": "On metals with no moment on V to Ni or in an f shell in our tests, it told rightly whether a magnet has a net moment or is an antiferromagnet in 4 of 7, gave moments to 7 of 18 that have no magnetic order, and made weak magnets' moments several times too large. Its competing phases and elements may have used any of our builds. Put on one zero, their energies agreed within 0.13 meV per atom in nine of ten, but about one magnetic run in fifty ended in another state."}, "notes": ["The moments are spins alone, and a site's is that within a sphere whose radius is about 0.4 of its atom's shortest bond.", "The values with spin–orbit coupling rest on a further run, with no atom moved and the spins started along c. All the others leave it out.", "r²SCAN can give a metal moments that are too large, or that the real one lacks, and can choose the wrong order."], "caution": "Some of these results are doubtful; see the notes after them.", "values": {"magnetic_order": "ferromagnetic", "kind_of_order_is_decided_in_this_method": true, "net_moment_μB_per_formula_unit": 3.54, "magnetisation_T": 0.56, "site_moments_μB": {"Ti": 0.84, "Sn": -0.05}, "spin_polarisation_at_fermi_level_percent": -2, "with_spin_orbit": {"sizes_of_spin_moments_μB": {"Ti": 0.82}, "net_spin_moment_μB_per_formula_unit": 3.47}, "without_it_on_the_same_k_points": {"sizes_of_spin_moments_μB": {"Ti": 0.82}, "net_spin_moment_μB_per_formula_unit": 3.47}, "list_of_orders": [{"order": "parallel spins", "energy_meV_per_magnetic_atom": 0}, {"order": "spins opposed in half of the Ti–Ti pairs at 2.63 Å and all at 3.23 Å (0.8 μB on only 2/3 of the Ti)", "energy_meV_per_magnetic_atom": 21}, {"order": "spins opposed in 1/3 of the Ti–Ti pairs at 2.63 Å and 1/3 at 3.23 Å (0.6 μB on Ti)", "energy_meV_per_magnetic_atom": 28}, {"order": "spins opposed in half of the Ti–Ti pairs at 2.63 Å and none at 3.23 Å (0.6 μB on only 2/3 of the Ti)", "energy_meV_per_magnetic_atom": 36}, {"order": "spins opposed in all of the Ti–Ti pairs at 2.63 Å and half at 3.23 Å (0.3 μB on Ti)", "energy_meV_per_magnetic_atom": 47}]}, "structure": {"cell": {"a": 5.269}, "sites": [["Ti", "6c", 0.25, 0, 0.5], ["Sn", "2a", 0, 0, 0]], "relaxed_in": "r²SCAN", "starting_structure": "a calculated one from the Alexandria database"}, "ground_state": {"method": "r²SCAN", "program": "dft", "energy_above_hull_meV_per_atom": 0}, "notes_on_the_results": {"notes": ["By their coarse meshes of k-points, the list's energies can be several meV off.", "The polarisation is averaged over about 0.1 eV, and is negative since it favours the minority spin.", "This is the lowest state found from nine collinear starts. The list's distances and energies, per Ti, are from rougher runs with fewer k-points, on the structure relaxed from parallel spins. With the two compared states relaxed and with the full k-points, the best other state lies 18.5 meV per Ti higher. The list leaves out further states, from +39 up."]}}